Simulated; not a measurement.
{"series": "The step along [1-10] between (110) terraces, on the (2 2 -1) faces of B2 crystals", "what_changes": "the crystal", "about": "These values are gathered from the members' own records, and the series may have further members that aren't given here. A pair of members is compared in the methods that have both. The methods disagree on it if two put it in opposite orders, each by more than any stated margin, and it's otherwise too close to tell if one is within that margin. Signs are counted likewise. A percentage is null where the mean size is within the margin. Agreement between methods doesn't show that they're right.", "quantities": [{"quantity": "the step's energy, in meV/Å, with its lowest ending and the chemical potentials midway", "methods_and_checks": ["Single points in VASP on PBEsol's structures, each stretched to the method's own bulk lattice, at 0 K and with no reconstruction. The slabs are about 18 Å thick, with 0.3 eV of smearing. The method missed our check against 13 measured step energies: r²SCAN+rVV10 was within 20% on Cu, Ag, Pt and Pb, but far off on TiN(111) and Nb(110). Its dipoles were 28% and 76% under two measured ones."], "members": [{"member": "NiAl", "r²SCAN+rVV10": 129.1, "PBEsol": 123.8, "RPBE": 121.6, "LDA": 119.2}, {"member": "RuAl", "r²SCAN+rVV10": 57.9, "PBEsol": 45.2, "RPBE": 47.2, "LDA": 35.8}], "agreement": {"margin": 3.0, "all methods": {"on_each_member's_sign": {"agree": 2, "disagree": 0}, "on_each_pair's_order": {"agree": 1, "disagree": 0}}, "PBEsol against r²SCAN+rVV10": {"on_each_member's_sign": {"agree": 2, "disagree": 0}, "on_each_pair's_order": {"agree": 1, "disagree": 0}, "mean_difference": -9.0, "mean_absolute_difference_as_percent_of_the_mean_size": 9.6, "mean_absolute_difference_in_changes_between_members_as_percent_of_their_mean_size": 10.4}, "RPBE against r²SCAN+rVV10": {"on_each_member's_sign": {"agree": 2, "disagree": 0}, "on_each_pair's_order": {"agree": 1, "disagree": 0}, "mean_difference": -9.1, "mean_absolute_difference_as_percent_of_the_mean_size": 9.7, "mean_absolute_difference_in_changes_between_members_as_percent_of_their_mean_size": 4.5}, "LDA against r²SCAN+rVV10": {"on_each_member's_sign": {"agree": 2, "disagree": 0}, "on_each_pair's_order": {"agree": 1, "disagree": 0}, "mean_difference": -16.0, "mean_absolute_difference_as_percent_of_the_mean_size": 17.1, "mean_absolute_difference_in_changes_between_members_as_percent_of_their_mean_size": 17.1}}}, {"quantity": "the step's dipole, in debye for each period, with its lowest ending and the chemical potentials midway", "methods_and_checks": ["Single points in VASP on PBEsol's structures, each stretched to the method's own bulk lattice, at 0 K and with no reconstruction. The slabs are about 18 Å thick, with 0.3 eV of smearing. The method missed our check against 13 measured step energies: r²SCAN+rVV10 was within 20% on Cu, Ag, Pt and Pb, but far off on TiN(111) and Nb(110). Its dipoles were 28% and 76% under two measured ones."], "members": [{"member": "NiAl", "PBEsol": 0.217, "RPBE": 0.183, "LDA": 0.227}, {"member": "RuAl", "r²SCAN+rVV10": 0.09, "PBEsol": 0.107, "RPBE": 0.08, "LDA": 0.121}], "agreement": {"margin": 0.02, "all methods": {"on_each_member's_sign": {"agree": 2, "disagree": 0}, "on_each_pair's_order": {"agree": 1, "disagree": 0}}, "RPBE against PBEsol": {"on_each_member's_sign": {"agree": 2, "disagree": 0}, "on_each_pair's_order": {"agree": 1, "disagree": 0}, "mean_difference": -0.0305, "mean_absolute_difference_as_percent_of_the_mean_size": 18.8, "mean_absolute_difference_in_changes_between_members_as_percent_of_their_mean_size": 6.4}, "LDA against PBEsol": {"on_each_member's_sign": {"agree": 2, "disagree": 0}, "on_each_pair's_order": {"agree": 1, "disagree": 0}, "mean_difference": 0.012, "mean_absolute_difference_as_percent_of_the_mean_size": 7.4, "mean_absolute_difference_in_changes_between_members_as_percent_of_their_mean_size": 3.6}}}]}